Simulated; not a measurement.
{"formula": "ZnIn2TeS3", "space_group": "P1", "property": "effective masses", "method": {"name": "r²SCAN+rVV10 without spin–orbit coupling or phonons, as the bare bands' conductivity masses, averaged over each edge's carriers at 300 K", "program": "The DFT code and BoltzTraP2 26.3.1", "known_error": "In our tests against HSE06 with spin–orbit coupling, r²SCAN's mean masses were 8% off for the electrons of 12 semiconductors and 13% off for the holes of nine, which were mostly too light."}, "notes": ["A carrier's mass is the harmonic mean over directions.", "The distance to the next band is the least at one k-point, among the states within 0.1 eV of the edge.", "Spin–orbit coupling on its heavy atoms can change the masses markedly.", "The remaining notes are on the crystal's structure and ground state.", "The gap in r²SCAN+rVV10 is typically 20 to 30% too narrow, by our tests."], "structure": {"cell": {"a": 5.636, "b": 5.672, "c": 6.837, "alpha": 112.42, "beta": 112.2, "gamma": 91.64}, "sites": [["Zn", "1a", 0, 0, 0], ["In", "1a", 0.5124, 0.4818, 0.9941], ["In", "1a", 0.7378, 0.2176, 0.4791], ["Te", "1a", 0.1402, 0.6466, 0.703], ["S", "1a", 0.3581, 0.3534, 0.2422], ["S", "1a", 0.6344, 0.0946, 0.7533], ["S", "1a", 0.8934, 0.8575, 0.2417]], "relaxed_in": "r²SCAN+rVV10", "starting_structure": "a calculated one from the Open Quantum Materials Database"}, "values": {"electron_mass_mₑ": 0.2, "electron_masses_by_direction_mₑ": {"at 5° from [11−1]": 0.17, "at 9° from [1−10]": 0.21, "at 10° from [111]": 0.23}, "electron_density_of_states_mass_mₑ": 0.19, "effective_density_of_conduction_states_at_300_K_per_cm3": 2.1e+18, "conduction_bottom_at": "Γ", "distance_to_the_next_conduction_band_eV": 1.29, "hole_mass_mₑ": 0.53, "hole_masses_by_direction_mₑ": {"at 7° from [11−1]": 0.22, "at 19° from [111]": 1.2, "at 19° from [1−10]": 3.7}, "hole_density_of_states_mass_mₑ": 0.93, "effective_density_of_valence_states_at_300_K_per_cm3": 2.3e+19, "valence_top_at": "Γ", "distance_to_the_next_valence_band_eV": 0.29}, "ground_state": {"method": "r²SCAN+rVV10", "program": "dft", "energy_above_hull_meV_per_atom": 46, "magnetic_order": "none"}, "run_times": {"this_property": ["r²SCAN+rVV10 single point with band energies, 5 runs (7 atoms, 4×4×4 k-mesh): from 11 s (bands at 170 k-points) to 15 s (bands at 320 k-points) on 16 vCPUs (AMD EPYC), summing to 61 s.", "BoltzTraP2, band interpolation and Boltzmann transport (7 atoms, 4 bands, 698 irreducible k-points): 13 s on 4 vCPUs (AMD EPYC).", "Together these used 17 vCPU-minutes."]}}